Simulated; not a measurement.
{"formula": "Gd7LuO12", "space_group": "I2_12_12_1", "property": "relaxed structure and formation energy", "method": {"name": "r²SCAN", "program": "dft", "known_error": "On oxides and halides in our tests, it missed measured formation enthalpies by 0.07 eV per atom and volumes by 1% on average. Its competing phases and elements may have used one too. Put on one zero, their energies agreed within 0.13 meV per atom in nine of ten, but about one magnetic run in fifty ended in another state."}, "notes": ["A learned potential took the relaxation's first steps, and DFT finished it. No distortion of lower symmetry was looked for, except any that an order of spins or orbitals brings, so the crystal may be unstable against one.", "The hull is built from a list of measured and predicted phases of these elements, in the same method. Most of those were relaxed by a learned potential and then loosely by DFT, which in a few left the potential's cell as it was.", "A label such as Gd1 counts that element's sites, in the structure's order.", "The formation energy is relative to ferromagnetic hcp Gd, hcp Lu (ferromagnetic in r²SCAN, unlike the real metal; the moments lower that metal by about 25 meV per Lu atom) and O₂ molecules.", "Our list of phases has no other structure of this formula, so none was compared.", "The gap in r²SCAN is typically 20 to 30% too narrow, by our tests.", "r²SCAN can choose the wrong magnetic order, or give one to a crystal that really has none."], "structure": {"cell": {"a": 10.739, "b": 10.742, "c": 10.755}, "sites": [["Gd", "4a", 0.0312, 0, 0.25], ["Gd", "4b", 0.25, 0.4706, 0], ["Gd", "4b", 0.25, 0.9683, 0], ["Gd", "4c", 0, 0.25, 0.0297], ["Gd", "4c", 0, 0.25, 0.5332], ["Gd", "8d", 0.2471, 0.2494, 0.7518], ["Lu", "4a", 0.5324, 0, 0.25], ["O", "8d", 0.1049, 0.3543, 0.877], ["O", "8d", 0.1107, 0.1518, 0.3794], ["O", "8d", 0.1169, 0.1055, 0.6537], ["O", "8d", 0.1215, 0.3906, 0.1502], ["O", "8d", 0.1498, 0.38, 0.6121], ["O", "8d", 0.1508, 0.1209, 0.1084]], "relaxed_in": "r²SCAN", "before_relaxation": {"source": "a guess, made by putting other elements into another crystal's structure, and relaxing or resizing it with learned potentials", "space_group": "I2_12_12_1", "cell": {"a": 10.727, "b": 10.728, "c": 10.738}, "sites": [["Gd", "4a", 0.0313, 0, 0.25], ["Gd", "4b", 0.25, 0.4709, 0], ["Gd", "4b", 0.25, 0.9679, 0], ["Gd", "4c", 0, 0.25, 0.0297], ["Gd", "4c", 0, 0.25, 0.5334], ["Gd", "8d", 0.2463, 0.2492, 0.7523], ["Lu", "4a", 0.5325, 0, 0.25], ["O", "8d", 0.1039, 0.3551, 0.8766], ["O", "8d", 0.1111, 0.1524, 0.3794], ["O", "8d", 0.1159, 0.1048, 0.6543], ["O", "8d", 0.1215, 0.3905, 0.1505], ["O", "8d", 0.1496, 0.3804, 0.6129], ["O", "8d", 0.151, 0.1208, 0.1079]]}}, "values": {"formation_energy_eV_per_atom": -3.735, "energy_above_hull_meV_per_atom": 4, "cohesive_energy_eV_per_atom": 7.06, "band_gap_eV": 3.95, "gap_is_direct": false, "least_direct_gap_eV": 3.98, "density_g_per_cm3": 7.86, "volume_Å3_per_atom": 15.51, "magnetic_order": "ferrimagnetic", "kind_of_order_is_decided_in_this_method": true, "net_moment_μB_per_formula_unit": 7.0, "dimensions_of_bonding": 3, "is_polar": false, "nearest_neighbours_Å": {"Lu–O": 2.22, "Gd–O": 2.28}, "neighbours": {"Gd1, Gd2, Gd3, Gd4, Gd5 and Gd6": "6 O at 2.28 to 2.40 Å", "Lu": "6 O (4 at 2.22 and 2 at 2.33 Å)", "O1 and O3": "1 Lu at 2.22 Å and 3 Gd at 2.28 to 2.40 Å", "O2, O4 and O6": "4 Gd at 2.28 to 2.38 Å", "O5": "3 Gd (1 at 2.28, 1 at 2.29 and 1 at 2.31 Å) and 1 Lu at 2.33 Å"}, "shortest_distances_of_other_pairs_Å": {"Gd–Lu": 3.54, "Gd–Gd": 3.55}, "lowest_mixture_of_other_formulas": [{"formula": "Gd2O3", "space_group": "Ia-3", "share_of_atoms": 0.875, "formation_energy_eV_per_atom": -3.722, "structure_is_from": "the Materials Project"}, {"formula": "Lu2O3", "space_group": "Ia-3", "share_of_atoms": 0.125, "formation_energy_eV_per_atom": -3.86, "structure_is_from": "the Materials Project"}], "energy_above_that_mixture_meV_per_atom": 4}, "notes_on_the_results": {"notes": ["Through its 6 O, each Gd shares edges with 4 to 6 Gd and 0 to 2 Lu, and corners with 4 to 6 Gd (Gd–O–Gd 120 to 125°) and 0 to 2 Lu. Through its 6 O, Lu shares edges with 6 Gd, and corners with 6 Gd.", "The relaxed crystal is itself among the listed phases, one built by analogy with a form of TmY₇O₁₂.", "The band gap is indirect, from the zone-boundary point k = (0, 0, 1) to Γ. Both edges of the gap belong to the majority spin. The least direct gap within one spin lies at Γ. Here k is in the reciprocal axes of the conventional cell."]}, "run_times": {"relaxation_and_ground_state": ["The learned potential PET-OMat, first guess at the structure, which DFT may not use (40 atoms): 9 s on 4 vCPUs (Intel Xeon).", "r²SCAN single point, 94 runs (spin-polarised): from 23 s (40 atoms, 3×3×3 k-mesh, light settings) to 3.7 min (80 atoms, 36 k-points) on 16 vCPUs, summing to 61 min.", "r²SCAN relaxation (40 atoms, 3×3×3 k-mesh, spin-polarised, 6 steps): 67 s on 16 vCPUs (AMD EPYC).", "r²SCAN single point with band energies, 2 runs (40 atoms, 72 k-points, spin-polarised): 84 s (bands at 8 k-points) and 2.4 min (bands at 38 k-points) on 16 vCPUs (AMD EPYC).", "Together these used 18 vCPU-hours."]}}